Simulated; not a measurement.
{"formula": "Pb4O2(SO4)(OH)2", "space_group": "P-1", "property": "band gap under pressure", "method": {"name": "r²SCAN+rVV10, from cells of slightly less and more volume with the shape and atoms relaxed, at 0 K", "program": "dft", "known_error": "In our tests of r²SCAN on nine mostly stiff crystals without moments, the gap's dE/d ln V was on average 1.0 eV from the measured one and its dE/dP 7 meV per GPa, though a soft crystal's error per GPa can be many times that."}, "notes": ["Its molecules, chains or layers are only weakly bound to one another, so the modulus, and any slope per GPa, is rough.", "The slopes leave out spin–orbit coupling, which can change them.", "The remaining notes are on the crystal's structure and ground state.", "The gap in r²SCAN+rVV10 is typically 20 to 30% too narrow, by our tests."], "caution": "Some of these results are doubtful; see the notes after them.", "values": {"gap_slope_with_pressure_meV_per_GPa": -28.3, "gap_slope_with_log_volume_eV": 0.9, "least_direct_gap_slope_with_log_volume_eV": 0.31, "hydrostatic_bulk_modulus_GPa": 31.9}, "structure": {"cell": {"a": 6.315, "b": 7.399, "c": 10.263, "alpha": 74.94, "beta": 79.34, "gamma": 87.71}, "sites": [["Pb", "2i", 0.1775, 0.0034, 0.1804], ["Pb", "2i", 0.2305, 0.4896, 0.1768], ["Pb", "2i", 0.2297, 0.6136, 0.5327], ["Pb", "2i", 0.2476, 0.117, 0.5059], ["H", "2i", 0.1339, 0.7127, 0.8367], ["H", "2i", 0.4585, 0.8387, 0.788], ["S", "2i", 0.2956, 0.2329, 0.8258], ["O", "2i", 0.041, 0.7446, 0.7692], ["O", "2i", 0.113, 0.8986, 0.414], ["O", "2i", 0.125, 0.3051, 0.7414], ["O", "2i", 0.1399, 0.4171, 0.407], ["O", "2i", 0.2639, 0.3135, 0.9453], ["O", "2i", 0.2785, 0.0262, 0.8693], ["O", "2i", 0.3998, 0.2025, 0.2475], ["O", "2i", 0.4901, 0.7092, 0.2617]], "relaxed_in": "r²SCAN+rVV10", "starting_structure": "a calculated one from the Materials Project"}, "ground_state": {"method": "r²SCAN+rVV10", "program": "dft", "energy_above_hull_meV_per_atom": 0, "band_gap_eV": 3.05, "band_gap_with_spin_orbit_eV": 2.95, "magnetic_order": "none"}, "notes_on_the_results": {"notes": ["With 2% less and more volume (steps of 0.02 in ln V), and the shape and atoms relaxed, the pressure changes by +0.67 and −0.61 GPa, which is a bulk modulus of 31.9 GPa. Each 1% of volume changes a by 0.53%, b by 0.19% and c by 0.32%, and the angles too.", "The r²SCAN+rVV10 gap changes by −19 meV when squeezed and by +17 meV when stretched, so dE/d ln V is 0.90 eV and dE/dP is −28.3 meV per GPa.", "The least direct gap changes by −10 meV when squeezed and by +3 meV when stretched, so its dE/d ln V is 0.31 eV and its dE/dP is −9.8 meV per GPa. The two sides differ, so that slope is rough.", "A slope of under 1 eV in the volume is within the method's error, so even its sign is unsure."]}, "run_times": {"this_property": ["r²SCAN+rVV10 relaxation in a fixed cell, 11 runs (30 atoms, 96 k-points): from 16 s (1 step) to 2.4 min (9 steps) on 16 vCPUs, summing to 12 min.", "r²SCAN+rVV10 single point with band energies, 3 runs (30 atoms, 24 k-points): from 12 s (bands at 54 k-points) to 37 s (bands at 55 k-points) on 16 vCPUs, summing to 64 s.", "Together these used 3.4 vCPU-hours."]}}